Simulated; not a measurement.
{"formula": "Ge5Te6", "space_group": "R-3m", "property": "electric field gradients and quadrupole couplings", "method": {"name": "r²SCAN+rVV10", "program": "dft", "known_error": "In our tests on 74 crystals, 83 quadrupole couplings of various elements lay typically 10% from the measured ones, and within 25% four times in five, though small ones can be far off."}, "notes": ["Spin–orbit coupling is left out, which can move the gradients at and beside Te. In our tests it moved some heavy elements' by next to nothing, and Bi's in Bi₂Se₃ by over half."], "caution": "Some of these results are doubtful; see the notes after them.", "values": {"sites": null}, "structure": {"cell": {"a": 4.071, "c": 62.093}, "sites": [["Ge", "3a", 0, 0, 0], ["Ge", "6c", 0, 0, 0.2754], ["Ge", "6c", 0, 0, 0.451], ["Te", "6c", 0, 0, 0.0833], ["Te", "6c", 0, 0, 0.1918], ["Te", "6c", 0, 0, 0.3609]], "relaxed_in": "r²SCAN+rVV10", "starting_structure": "a calculated one, made by putting other elements into a structure from the Materials Project or the Crystallography Open Database and relaxing it with the learned potential PET-OMat"}, "ground_state": {"method": "r²SCAN+rVV10", "program": "dft", "energy_above_hull_meV_per_atom": 24, "magnetic_order": "none"}, "notes_on_the_results": {"notes": ["The gradients are for atoms at rest. Vzz is the tensor's principal value of largest size, in 10²¹ V/m², and η its asymmetry. C_Q is the size of eQVzz/h, for ⁷³Ge, which has spin 9/2 and Q = −196 mb (Stone, IAEA, INDC(NDS)-0833, 2021). A site's number counts its element's sites in the structure's order. None is given as a value, since a gradient at Ge didn't settle.", "At Ge1, Vzz = +0.61 along c and η = 0, so ⁷³Ge has C_Q = 2.87 MHz and its highest NQR line at 0.479 MHz. A coarser mesh of k-points changes it by 12%.", "The gradient at Ge2 didn't settle, since its Vzz of about +0.18 changes by 0.05 on a coarser mesh of k-points.", "At Ge3, Vzz = −0.36 along c and η = 0, so ⁷³Ge has C_Q = 1.71 MHz and its highest NQR line at 0.285 MHz. A coarser mesh of k-points changes it by 13%.", "By Löwdin's projections, Ge1's p orbital along the axis of Vzz holds 0.77 electrons, and the two across it 0.78 each on average; Ge3's p orbital along the axis of Vzz holds 0.80 electrons, and the two across it 0.76 each on average. These counts move charge from anions to cations, so they compare only between sites with like neighbours, and to about 0.03 electron. In our tests an imbalance of under 0.2 electron followed the gradient poorly.", "Vzz at other sites: Te1 +2.64, Te2 −3.39, Te3 +4.29.", "At another element's site that isn't called unsure, a coarser mesh of k-points may change the gradient by up to a quarter, or by 0.04 × 10²¹ V/m² where it is small."]}, "run_times": {"this_property": ["r²SCAN+rVV10 single point with electric field gradients, 2 runs (11 atoms): 10 s (361 k-points) and 13 s (625 k-points) on 16 vCPUs (AMD EPYC).", "r²SCAN+rVV10 single point (11 atoms, 361 k-points): 10 s on 16 vCPUs (AMD EPYC).", "Together these used 8.8 vCPU-minutes."]}}